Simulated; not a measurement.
{"material": "amorphous SiO₂/largely crystalline HfO₂ with an oxide layer of 50% Nb and 50% P", "family": "dipole layers between amorphous silica and largely crystalline hafnia", "design": {"dopant": "P", "codopant": "Nb", "share": 50}, "added_cations_1e14_per_cm2": {"Nb": 3.63, "P": 3.63}, "method": "Learned potentials made this structure. NEP89 quenched the two films, and PET-MAD relaxed them, and then, with every mass set to 25 u, melted the middle of the stack at 5000 K, held it at 3200 K for 4.5 ps, cooled it to 1400 K in 9 ps and then to 100 K, and relaxed it. r²SCAN at 500 eV (PAW, Γ point, dipole correction) then relaxed it for up to 12 steps, towards 0.12 eV/Å. Atoms tagged 0 stayed where the potentials put them, and those tagged 2 moved as one body. The undoped stacks' and crystalline oxides' values were calculated beforehand in the DFT code, with the same PAW files. A threshold shift is the vacuum step of a blank, which is the same stack with a layer of HfO₂, less this stack's. In trials with P alone, no chain of bonds joined the silica to the hafnia in 3 of 16 cells. The shift of such a cell is that of two separate faces with the oxide between them, and not of a bonded gate stack.", "check_against_measurements": "This method missed its check: for six elements, differences between mean shifts were 0.32 V off, where 0.25 was allowed and predicting no change gives 0.44. That supports a large change's direction, and not its size. The other quantities are unchecked. No measured shift was compared for Nb. No measured shift was compared for P.", "limits": "There is no silicon channel, gate metal or fixed charge, and the layer was put at the interface by hand. The potentials have no explicit long-range electrostatics. PET-MAD's energies favour large dipoles more than r²SCAN's do, so it probably exaggerates differences between layers. The slab's free faces can set its gap. The melt's height is fixed by an assumed volume for each oxide, which the added thickness mostly repeats.", "note": "This is one small glass. Its step scatters from glass to glass by 0.6 to 1.2 V, depending on the layer, so only the mean of many is a prediction. A state's shares are as the DFT code divides it among the atoms, and another division would give other shares.", "zero_of_the_shifts": "The blank only adds HfO₂ to HfO₂, which should shift nothing, yet its vacuum step lies 0.26 ± 0.05 V from that of the stack with no layer, for an unknown cause. So the zero of these shifts is unsure by about that much, and those from the blank were mostly more negative than the measured ones.", "threshold_shift_of_all_cells_V": {"mean": -0.368, "standard_error": 0.099, "cells": 125, "mean_from_the_stack_with_no_layer": -0.098}, "r2SCAN": {"vacuum_step_hafnia_less_silica_eV": -0.799, "slab_gap_eV": 3.246, "highest_filled_state_shares": {"O": 0.94, "Si": 0.0, "Hf": 0.04, "P": 0.0, "Nb": 0.01}, "lowest_empty_state_shares": {"O": 0.33, "Si": 0.01, "Hf": 0.01, "P": 0.01, "Nb": 0.65}, "threshold_shift_V": -0.786, "largest_force_left_eV_per_angstrom": 0.267, "dopants": {"Nb": {"effective_coordination_number": 4.35, "oxygen_bond_angstrom": 1.89, "share_of_its_oxygens_on_Si": 0.31, "share_of_its_oxygens_on_Hf": 0.44}, "P": {"effective_coordination_number": 3.98, "oxygen_bond_angstrom": 1.536, "share_of_its_oxygens_on_Si": 0.0, "share_of_its_oxygens_on_Hf": 0.88}}, "Si_O_Si_bridges": 45, "oxygens_on_one_Si": 6, "O_O_bonds": 0}, "structure_from_the_learned_potentials": {"cell_angstrom": [10.5, 10.5, 30.0], "elements": "O O Si O O O O Si O O O Si O O O Si O Si Si O O O O O O O Si O Si Si O O O Si O O Si O Si O Si O O O O Si O O Si O Si O O O O Si O O Si O O Si Si O O Si Si O Si Si O O O Hf O Hf O Hf Hf Hf Hf Hf O O O O O Hf O O O O O O O Hf O Hf O Hf O Hf O O Hf O Hf O Hf O O O Hf O O O O Hf O O O O O Hf O Hf Hf O O O Hf O Hf O O O O Hf O Hf O O O O P P Nb O O O O O O O O O Nb O O O O O P P O Nb O Nb O O O O", "tags": "0111011001111001111101001101100101010000011001100000110001111011000011011112221212222212111212112221222111221211112221221212112112111111222221211111111111111111111111111111", "positions_angstrom": [[8.967, 6.445, 8.207], [9.898, 0.221, 12.816], [2.686, 2.542, 11.638], [5.068, 6.729, 9.775], [9.405, 0.626, 8.093], [7.839, 5.477, 12.554], [9.3, 5.118, 10.371], [9.169, 3.607, 6.338], [5.308, 5.463, 5.379], [4.736, 4.841, 14.642], [7.835, 9.012, 12.574], [6.785, 8.742, 11.346], [3.121, 7.46, 11.363], [7.286, 8.563, 7.971], [1.901, 3.538, 7.62], [0.672, 0.271, 11.872], [8.426, 0.552, 10.451], [2.066, 4.303, 9.043], [9.596, 10.452, 9.51], [2.888, 9.567, 9.804], [4.008, 9.13, 7.46], [3.64, 4.718, 9.163], [6.119, 5.39, 7.812], [0.86, 5.498, 8.88], [5.95, 10.06, 10.832], [7.472, 1.107, 12.799], [3.455, 10.267, 8.455], [8.727, 3.038, 11.648], [2.787, 9.026, 11.316], [6.698, 5.622, 6.26], [3.082, 10.198, 5.298], [0.419, 0.434, 10.274], [2.336, 0.606, 7.631], [8.401, 10.372, 13.32], [7.866, 4.524, 5.913], [1.618, 1.5, 12.266], [9.377, 0.523, 6.466], [7.292, 7.122, 5.904], [1.704, 3.716, 6.017], [3.676, 7.601, 5.164], [1.979, 0.696, 6.036], [1.358, 9.299, 11.995], [5.67, 7.775, 12.041], [3.804, 6.419, 7.344], [4.608, 0.813, 8.978], [3.743, 4.844, 13.413], [6.423, 2.129, 10.572], [8.884, 2.026, 6.014], [8.414, 7.812, 8.881], [9.402, 3.874, 7.923], [4.685, 5.792, 8.535], [0.396, 0.261, 5.889], [1.946, 3.356, 10.386], [2.379, 5.74, 13.725], [2.661, 4.949, 5.454], [9.754, 5.168, 8.828], [0.123, 4.007, 5.656], [10.32, 4.866, 12.905], [7.795, 1.759, 11.352], [4.512, 5.411, 12.086], [7.595, 7.795, 10.301], [7.172, 8.71, 6.337], [9.059, 4.606, 11.88], [3.998, 1.681, 11.238], [8.358, 9.813, 5.968], [4.127, 9.036, 5.843], [3.829, 6.07, 5.761], [2.122, 2.226, 5.461], [4.601, 6.797, 11.319], [5.243, 1.014, 10.443], [5.762, 9.239, 5.671], [9.631, 8.845, 9.232], [7.215, 4.353, 21.203], [8.139, 2.154, 18.625], [5.957, 10.141, 14.555], [3.832, 9.376, 23.301], [0.33, 5.495, 24.781], [2.079, 1.54, 24.404], [3.441, 0.552, 17.137], [7.328, 4.132, 23.311], [5.524, 5.483, 20.665], [2.08, 6.792, 24.409], [9.07, 5.543, 22.829], [7.332, 7.94, 24.836], [9.068, 0.292, 22.818], [0.33, 7.938, 24.832], [1.503, 7.232, 15.828], [0.33, 4.129, 23.306], [7.348, 9.516, 21.208], [9.774, 6.494, 18.684], [7.428, 0.004, 18.854], [5.583, 8.262, 23.02], [3.743, 6.351, 16.651], [2.079, 5.542, 22.826], [5.396, 9.118, 19.476], [8.913, 5.344, 20.681], [7.327, 2.687, 24.834], [7.329, 9.378, 23.301], [9.076, 3.016, 23.017], [5.734, 5.777, 16.21], [9.079, 8.262, 23.017], [0.329, 9.377, 23.303], [7.324, 0.245, 24.775], [0.293, 4.402, 21.173], [7.139, 8.273, 18.893], [1.644, 4.99, 18.787], [9.076, 1.542, 24.403], [5.578, 3.016, 23.02], [2.473, 0.669, 20.797], [5.581, 5.544, 22.828], [4.264, 1.438, 20.814], [3.617, 8.043, 14.811], [2.125, 5.317, 20.705], [10.496, 2.774, 17.556], [3.831, 0.242, 24.774], [2.081, 3.013, 23.014], [0.33, 2.686, 24.827], [9.085, 10.464, 20.675], [5.577, 0.293, 22.816], [3.83, 7.937, 24.831], [3.757, 4.33, 21.248], [2.08, 8.263, 23.017], [7.292, 6.681, 20.283], [5.581, 6.791, 24.414], [3.001, 10.417, 18.976], [0.025, 4.761, 17.811], [5.578, 1.538, 24.404], [6.174, 6.858, 17.839], [0.246, 4.868, 15.811], [0.322, 0.245, 24.774], [6.006, 0.513, 20.467], [9.339, 8.692, 19.488], [3.482, 8.479, 19.397], [7.896, 1.558, 16.766], [1.341, 8.035, 19.077], [8.87, 4.089, 18.989], [7.327, 5.496, 24.791], [9.079, 6.793, 24.413], [3.827, 2.685, 24.834], [3.83, 4.129, 23.308], [2.077, 0.29, 22.821], [3.912, 2.502, 17.635], [3.83, 5.495, 24.783], [3.764, 6.678, 20.3], [10.468, 7.634, 19.543], [0.642, 1.587, 18.288], [7.85, 6.541, 14.157], [6.068, 2.237, 18.873], [1.339, 0.782, 17.224], [7.766, 8.769, 17.007], [7.833, 1.622, 20.641], [1.488, 2.001, 19.49], [9.684, 7.171, 14.255], [7.771, 5.343, 15.483], [5.968, 3.821, 16.93], [9.863, 0.921, 18.908], [7.166, 10.373, 16.351], [3.152, 8.706, 17.16], [4.934, 4.431, 19.035], [3.819, 9.786, 12.336], [5.35, 0.066, 16.966], [8.446, 10.193, 14.889], [2.955, 7.544, 16.153], [5.17, 3.248, 18.099], [6.292, 7.262, 14.783], [0.618, 5.902, 14.368], [3.421, 9.36, 21.186], [4.27, 9.712, 14.154], [3.113, 3.446, 12.897], [3.244, 0.374, 15.088], [0.468, 10.083, 21.171], [0.064, 6.948, 20.913]]}, "structure_after_r2SCAN": {"cell_angstrom": [10.5, 10.5, 30.0], "elements": "O O Si O O O O Si O O O Si O O O Si O Si Si O O O O O O O Si O Si Si O O O Si O O Si O Si O Si O O O O Si O O Si O Si O O O O Si O O Si O O Si Si O O Si Si O Si Si O O O Hf O Hf O Hf Hf Hf Hf Hf O O O O O Hf O O O O O O O Hf O Hf O Hf O Hf O O Hf O Hf O Hf O O O Hf O O O O Hf O O O O O Hf O Hf Hf O O O Hf O Hf O O O O Hf O Hf O O O O P P Nb O O O O O O O O O Nb O O O O O P P O Nb O Nb O O O O", "tags": "0111011001111001111101001101100101010000011001100000110001111011000011011112221212222212111212112221222111221211112221221212112112111111222221211111111111111111111111111111", "positions_angstrom": [[8.967, 6.445, 8.207], [9.859, 0.086, 12.94], [2.589, 2.412, 11.575], [5.073, 6.732, 9.758], [9.405, 0.626, 8.093], [7.748, 4.96, 12.601], [9.241, 5.106, 10.355], [9.169, 3.607, 6.338], [5.308, 5.463, 5.379], [4.638, 4.576, 14.5], [7.768, 9.02, 12.58], [6.742, 8.688, 11.377], [3.084, 7.412, 11.289], [7.286, 8.563, 7.971], [1.901, 3.538, 7.62], [0.569, 0.167, 11.907], [8.289, 0.358, 10.407], [2.058, 4.29, 9.042], [9.542, 10.402, 9.492], [2.884, 9.588, 9.823], [4.008, 9.13, 7.46], [3.625, 4.724, 9.165], [6.119, 5.39, 7.812], [0.86, 5.498, 8.88], [5.832, 9.974, 10.879], [7.518, 1.123, 12.813], [3.455, 10.267, 8.455], [8.854, 2.818, 11.372], [2.722, 8.972, 11.313], [6.698, 5.622, 6.26], [3.082, 10.198, 5.298], [0.291, 0.431, 10.326], [2.336, 0.606, 7.631], [8.317, 10.32, 13.39], [7.866, 4.524, 5.913], [1.536, 1.393, 12.255], [9.377, 0.523, 6.466], [7.292, 7.122, 5.904], [1.704, 3.716, 6.017], [3.676, 7.601, 5.164], [1.979, 0.696, 6.036], [1.239, 9.184, 11.902], [5.66, 7.67, 12.042], [3.804, 6.419, 7.344], [4.608, 0.813, 8.978], [3.645, 4.723, 13.28], [6.37, 2.048, 10.611], [8.884, 2.026, 6.014], [8.414, 7.812, 8.881], [9.402, 3.874, 7.923], [4.685, 5.792, 8.535], [0.396, 0.261, 5.889], [1.913, 3.263, 10.319], [2.313, 5.624, 13.629], [2.661, 4.949, 5.454], [9.754, 5.168, 8.828], [0.123, 4.007, 5.656], [10.31, 4.64, 12.779], [7.771, 1.626, 11.301], [4.439, 5.334, 11.998], [7.601, 7.805, 10.303], [7.172, 8.71, 6.337], [9.044, 4.374, 11.782], [3.914, 1.542, 11.249], [8.358, 9.813, 5.968], [4.127, 9.036, 5.843], [3.829, 6.07, 5.761], [2.122, 2.226, 5.461], [4.567, 6.756, 11.295], [5.192, 0.936, 10.471], [5.762, 9.239, 5.671], [9.66, 8.812, 9.176], [6.451, 3.9, 21.118], [7.41, 1.858, 18.691], [5.767, 10.215, 14.336], [3.101, 8.896, 23.239], [-0.4, 5.015, 24.719], [1.348, 1.06, 24.343], [2.768, 0.186, 17.078], [6.597, 3.652, 23.249], [4.774, 5.082, 20.628], [1.35, 6.312, 24.347], [8.339, 5.062, 22.768], [6.601, 7.46, 24.774], [8.337, -0.189, 22.756], [-0.401, 7.458, 24.77], [1.286, 7.13, 15.51], [-0.401, 3.649, 23.245], [6.654, 9.062, 21.137], [9.29, 6.41, 17.964], [6.733, -0.33, 18.846], [4.852, 7.782, 22.958], [3.394, 6.033, 16.419], [1.348, 5.061, 22.764], [4.717, 8.746, 19.406], [8.149, 4.896, 20.655], [6.597, 2.207, 24.772], [6.599, 8.898, 23.24], [8.346, 2.536, 22.956], [5.429, 5.381, 16.187], [8.348, 7.782, 22.955], [-0.402, 8.897, 23.241], [6.594, -0.235, 24.714], [-0.427, 3.93, 21.146], [6.49, 7.96, 18.817], [0.809, 4.634, 18.691], [8.345, 1.061, 24.342], [4.847, 2.535, 22.958], [1.773, 0.257, 20.75], [4.85, 5.064, 22.766], [3.542, 1.026, 20.836], [3.57, 7.955, 14.842], [1.353, 4.837, 20.606], [9.906, 2.448, 17.469], [3.1, -0.238, 24.712], [1.351, 2.532, 22.953], [-0.401, 2.205, 24.765], [8.38, 10.044, 20.595], [4.846, -0.188, 22.754], [3.1, 7.456, 24.77], [3.025, 3.903, 21.174], [1.349, 7.782, 22.955], [6.612, 6.261, 20.207], [4.851, 6.311, 24.352], [2.385, 10.055, 18.932], [-0.694, 4.453, 17.538], [4.847, 1.058, 24.342], [5.643, 6.503, 17.783], [0.158, 4.57, 15.668], [-0.409, -0.236, 24.712], [5.289, 0.09, 20.472], [8.641, 8.304, 19.334], [2.803, 8.076, 19.35], [7.193, 1.339, 16.82], [0.687, 7.791, 18.988], [8.205, 3.825, 18.883], [6.596, 5.015, 24.73], [8.348, 6.312, 24.351], [3.096, 2.204, 24.772], [3.099, 3.648, 23.246], [1.346, -0.191, 22.76], [3.257, 2.123, 17.558], [3.099, 5.014, 24.721], [3.022, 6.258, 20.23], [9.786, 7.262, 19.161], [-0.034, 1.257, 18.242], [7.722, 5.907, 14.281], [5.329, 1.88, 18.899], [0.663, 0.383, 17.225], [7.058, 8.535, 16.898], [7.115, 1.214, 20.657], [0.818, 1.625, 19.458], [9.423, 6.755, 14.269], [7.596, 4.839, 15.767], [5.353, 3.434, 16.936], [9.16, 0.644, 18.88], [6.651, 10.157, 16.179], [2.718, 8.353, 17.144], [4.193, 4.091, 18.95], [3.649, 9.652, 12.481], [4.654, -0.334, 16.514], [8.202, 10.129, 14.97], [2.722, 7.316, 15.996], [4.484, 2.887, 18.066], [6.221, 6.778, 14.747], [0.532, 5.661, 14.277], [2.723, 8.934, 21.134], [3.994, 9.759, 14.324], [3.005, 3.338, 12.802], [2.6, 0.233, 15.025], [-0.259, 9.635, 21.099], [-0.725, 6.359, 20.426]]}, "run_times": ["melt and quench of 2 cells with the learned potential PET-MAD, 64 runs (172 atoms): 2,159 to 6,848 s each on 4 vCPUs (AMD EPYC, Intel Xeon).", "r²SCAN relaxation, 127 runs (172 atoms): 137 to 785 s each on 16 vCPUs (AMD EPYC, Intel Xeon).", "HSE06 single point, 4 runs (172 atoms): 536 to 922 s each on 16 vCPUs (AMD EPYC, Intel Xeon)."]}